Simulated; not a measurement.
{"formula": "LaPd2As2", "space_group": "I4/mmm", "property": "electric field gradients and quadrupole couplings", "method": {"name": "r²SCAN", "program": "dft", "known_error": "In our tests on 74 crystals, 83 quadrupole couplings of various elements lay typically 10% from the measured ones, and within 25% four times in five, though small ones can be far off."}, "notes": ["The gradients are for atoms at rest. Vzz is the tensor's principal value of largest size. A coupling is the size of eQVzz/h, for the isotope's tabulated quadrupole moment Q (Stone, IAEA, INDC(NDS)-0833, 2021).", "The remaining notes are on the crystal's structure and ground state.", "A real form can lie above another if it is made at high pressure or temperature. DFT can also misrank two forms, as r²SCAN puts rutile above anatase, and hcp Co above bcc."], "caution": "Some of these results are doubtful; see the notes after them.", "values": {"sites": {"La": {"Vzz_1e21_V_per_m2": -1.72, "asymmetry": 0.0, "isotope": "139La", "quadrupole_coupling_size_MHz": 8.57, "highest_NQR_line_MHz": 1.84}, "Pd": {"Vzz_1e21_V_per_m2": null}, "As": {"Vzz_1e21_V_per_m2": 16.2, "asymmetry": 0.0, "Vzz_axis": "along c (towards a neighbouring As)", "isotope": "75As", "quadrupole_coupling_size_MHz": 122, "highest_NQR_line_MHz": 60.9}}}, "structure": {"cell": {"a": 4.338, "c": 10.403}, "sites": [["La", "2a", 0, 0, 0], ["Pd", "4d", 0, 0.5, 0.25], ["As", "4e", 0, 0, 0.3794]], "relaxed_in": "r²SCAN", "starting_structure": "a calculated one from the Materials Project"}, "ground_state": {"method": "r²SCAN", "program": "dft", "energy_above_hull_meV_per_atom": 24, "magnetic_order": "none"}, "notes_on_the_results": {"notes": ["In 10²¹ V/m², Vzz comes out as +1.4 (asymmetry 0.00) at Pd. That isn't given as a value, since it's what is left of large parts that cancel, on which our codes have disagreed.", "By Löwdin's projections, As's p orbital along the axis of Vzz holds 1.02 electrons, and the two across it 1.30 each on average. These counts move charge from anions to cations, so they compare only between sites with like neighbours, and to about 0.03 electron. They can explain a change of tens of percent in a gradient, but no smaller one.", "At La, a coarser mesh of k-points may change the gradient by up to a quarter, or by 0.04 × 10²¹ V/m² where it is small.", "The remaining notes are on the crystal's structure and ground state.", "The crystal lies 24 meV per atom above another structure of this formula, one built by analogy with a form of LaNi₂As₂, in space group P4/nmm."]}, "run_times": {"this_property": ["r²SCAN single point with electric field gradients, 2 runs (5 atoms): 20 s (4,000 k-points) and 21 s (1,944 k-points) on 4 vCPUs.", "r²SCAN single point (5 atoms, 864 k-points): 12 s on 4 vCPUs (Intel Xeon).", "Together these used 3.5 vCPU-minutes."]}}